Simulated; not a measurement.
{"formula": "KPtPaS3", "space_group": "Cmcm", "property": "spin–orbit splittings at the band edges", "method": {"name": "r²SCAN with spin–orbit coupling", "program": "dft", "known_error": "In our tests on 11 semiconductors with no atom heavier than tellurium, r²SCAN's split-off energies were typically 5% under the measured ones (in Carrier and Wei, arXiv:cond-mat/0403409), while its gaps are usually too narrow, and its spin splittings have had only one test against measurement (Sakano et al., arXiv:1205.3005)."}, "notes": ["The bands, and so the gap, were made self-consistent with spin–orbit coupling, with no atom moved.", "The crystal has an inversion, which with time reversal keeps every level twofold, so no band's spins are split.", "Coordinates of k are in the reciprocal axes of the conventional cell.", "The remaining notes are on the crystal's structure and ground state.", "Few compounds of Pa have been made, so a missing competing phase is likelier than usual.", "The ground state's two gaps alone don't show whether spin–orbit coupling has inverted the bands.", "With spin–orbit coupling a gap in r²SCAN is usually too narrow, unless the bands are inverted, so it needn't be nearer the real one than the gap without."], "caution": "Some of these results are doubtful; see the notes after them.", "structure": {"cell": {"a": 3.979, "b": 14.085, "c": 10.113}, "sites": [["K", "4c", 0, 0.2529, 0.25], ["Pt", "4c", 0, 0.5319, 0.25], ["Pa", "4a", 0, 0, 0], ["S", "4c", 0, 0.9322, 0.25], ["S", "8f", 0, 0.3734, 0.5519]], "relaxed_in": "r²SCAN", "starting_structure": "a calculated one from the Alexandria database"}, "values": {"r²SCAN_gap_without_the_coupling_eV": 0.62, "r²SCAN_gap_with_the_coupling_eV": 0.45, "valence_top_at": "near k = (0.03, 1, 0)", "conduction_bottom_at": "near k = (0.5, 0, 0.5)", "valence_spin_splitting_meV": 0, "valence_spin_splitting_coefficient_α_eV_Å": 0, "conduction_spin_splitting_meV": 0, "conduction_spin_splitting_coefficient_α_eV_Å": 0}, "ground_state": {"method": "r²SCAN", "program": "dft", "energy_above_hull_meV_per_atom": 23, "magnetic_order": "none"}, "notes_on_the_results": {"notes": ["In so narrow a gap the coupling may have inverted the bands, which this calculation doesn't check.", "Without the coupling, neither edge is a threefold level that lies clear of the other bands, so no split-off energy is given.", "The remaining notes are on the crystal's structure and ground state.", "At its size, the gap in r²SCAN is typically 20 to 40% too narrow, by our tests, and can be under half the real one."]}, "run_times": {"this_property": ["r²SCAN+SOC single point with band energies (12 atoms, 81 k-points, with a search for the band edges over many further k-points): 15 s on 16 vCPUs (AMD EPYC)."]}}